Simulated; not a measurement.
{"formula": "C7H5CuN5O3", "space_group": "P-1", "property": "relaxed structure and formation energy", "method": {"name": "r²SCAN+rVV10", "program": "dft", "known_error": "On molecular and organic crystals with hydrogen in our tests, none with a Hubbard U, it put 14 formation energies 0.1 eV per atom below their measured enthalpies, and made volumes 5% too small, on average. Its competing phases and elements may have used any of our builds. Put on one zero, their energies agreed within 0.13 meV per atom in nine of ten, but about one magnetic run in fifty ended in another state."}, "notes": ["The hull is built from a list of measured and predicted phases of these elements, in the same method. Most of those were relaxed by a learned potential and then loosely by DFT, which in a few left the potential's cell as it was.", "In our tests the cohesive energies of 22 transition metals missed by 0.4 eV per atom on average, and a compound carries its elements' errors in proportion.", "The formation energy leaves out zero-point energy, which matters with so much hydrogen.", "The cohesive energy is relative to free atoms, and not to free molecules.", "An organic compound can lie far above the hull and still keep, since its bonds change only over high barriers.", "The groups are judged by their atoms' distances, and leave out bonds to metals.", "A label such as C1 counts that element's sites, in the structure's order.", "The formation energy is relative to fcc Cu, graphite, O₂ molecules, N₂ molecules and H₂ molecules.", "Our list of phases has no other structure of this formula, so none was compared.", "r²SCAN binds monovalent Cu in oxides too weakly against divalent Cu and the metal, by about 0.1 eV for each Cu atom in our test against measurement. So it makes Cu₂O unstable against CuO and Cu, though the real one is stable.", "Without a U, the gap in r²SCAN+rVV10 of a compound with moments on an open d shell can be several times too narrow.", "r²SCAN+rVV10 can choose the wrong magnetic order, or give one to a crystal that really has none."], "caution": "Some of these results are doubtful; see the notes after them.", "values": {"formation_energy_eV_per_atom": -0.212, "energy_above_hull_meV_per_atom": 256, "cohesive_energy_eV_per_atom": 5.08, "band_gap_eV": 1.68, "gap_is_direct": true, "least_direct_gap_eV": 1.68, "density_g_per_cm3": 2.07, "volume_Å3_per_atom": 10.33, "magnetic_order": "antiferromagnetic", "kind_of_order_is_decided_in_this_method": false, "net_moment_μB_per_formula_unit": 0.0, "covalent_groups_of_non_metals_per_formula_unit": {"C5H3N2O2": 1, "C2N3": 1, "H2O": 1}, "dimensions_of_bonding": 0, "is_polar": false, "nearest_neighbours_Å": {"O–H": 0.98, "C–H": 1.08, "C–N": 1.17, "C–O": 1.23, "Cu–N": 1.94}, "neighbours": {"Cu": "3 N (1 at 1.94, 1 at 1.96 and 1 at 1.98 Å) and 2 O at 1.98 and 2.22 Å [CuN₃O₂ square pyramid]", "C1": "2 O at 1.23 and 1.28 Å (127° apart) and 1 C at 1.51 Å", "C2": "2 N at 1.32 and 1.34 Å (125° apart) and 1 C at 1.51 Å", "C3 and C4": "2 N at 1.17 to 1.29 Å (173 to 174° apart)", "C5 and C7": "1 H at 1.08 to 1.09 Å, 1 N at 1.34 Å and 1 C at 1.39 Å (N–C–C 120 to 122°)", "C6": "1 H at 1.08 Å and 2 C at 1.39 Å (C–C–C 117°)", "O1": "1 C at 1.28 Å and 1 Cu at 1.98 Å (C–O–Cu 115°)", "O2": "2 H at 0.98 Å (107° apart) and 1 Cu at 2.22 Å", "O3": "1 C at 1.23 Å", "N1 and N2": "2 C at 1.29 to 1.34 Å (117 to 124° apart)", "N3 and N5": "1 C at 1.17 Å and 1 Cu at 1.94 to 1.96 Å (C–N–Cu 151 to 161°)", "N4": "2 C at 1.34 Å (118° apart) and 1 Cu at 1.98 Å", "H1": "1 O at 0.98 Å, facing 1 N at 1.88 Å (O–H···N 165°)", "H2, H3 and H4": "1 C at 1.08 to 1.09 Å", "H5": "1 O at 0.98 Å, facing 1 O at 1.75 Å (O–H···O 170°)"}, "lowest_mixture_of_other_formulas": [{"formula": "NH4HCO3", "space_group": "Pccn", "share_of_atoms": 0.476, "formation_energy_eV_per_atom": -0.965, "structure_is_from": "the Materials Project"}, {"formula": "C", "share_of_atoms": 0.286}, {"formula": "N2", "space_group": "P4_2/mnm", "share_of_atoms": 0.191, "formation_energy_eV_per_atom": -0.047, "structure_is_from": "the Materials Project"}, {"formula": "Cu", "share_of_atoms": 0.048}], "energy_above_that_mixture_meV_per_atom": 256}, "measured": ["Measured at an unlisted temperature: a = 6.520 Å, b = 8.147 Å, c = 9.998 Å, α = 84.71°, β = 72.64° and γ = 67.20° (Inorganic Chemistry, 2008; COD 4305664). The relaxed volume is 7.1% smaller. In the measured cell, the relaxed fractional coordinates put every atom but H within 0.13 Å of its measured place, and every H within 0.31 Å. A measured place of H is often rough, above all where it was found with X-rays, which hardly see H and put it too near the atom that it is bonded to.", "Measured: volume 11.12 Å³/atom (293 K, diffraction)."], "structure": {"cell": {"a": 6.432, "b": 7.985, "c": 9.587, "alpha": 88.99, "beta": 73.14, "gamma": 67.84}, "sites": [["Cu", "2i", 0.2417, 0.208, 0.2061], ["C", "2i", 0.1038, 0.9238, 0.6653], ["C", "2i", 0.1282, 0.9196, 0.319], ["C", "2i", 0.1415, 0.5791, 0.0844], ["C", "2i", 0.2887, 0.7772, 0.9631], ["C", "2i", 0.3423, 0.6342, 0.3585], ["C", "2i", 0.4498, 0.344, 0.7127], ["C", "2i", 0.4683, 0.1785, 0.7665], ["O", "2i", 0.0843, 0.78, 0.7172], ["O", "2i", 0.2588, 0.2809, 0.4237], ["O", "2i", 0.2883, 0.9443, 0.6037], ["N", "2i", 0.1173, 0.736, 0.0391], ["N", "2i", 0.1309, 0.7662, 0.3737], ["N", "2i", 0.1385, 0.4445, 0.1326], ["N", "2i", 0.3195, 0.9525, 0.25], ["N", "2i", 0.43, 0.8317, 0.8984], ["H", "2i", 0.1437, 0.2542, 0.5034], ["H", "2i", 0.2804, 0.4524, 0.7244], ["H", "2i", 0.3407, 0.5088, 0.4035], ["H", "2i", 0.3174, 0.1468, 0.8226], ["H", "2i", 0.4162, 0.1985, 0.4252]], "relaxed_in": "r²SCAN+rVV10", "before_relaxation": {"source": "a measured one from the Crystallography Open Database", "space_group": "P-1", "cell": {"a": 6.52, "b": 8.147, "c": 9.998, "alpha": 84.71, "beta": 72.64, "gamma": 67.2}, "sites": [["Cu", "2i", 0.2376, 0.2166, 0.2086], ["C", "2i", 0.1017, 0.9168, 0.6636], ["C", "2i", 0.1272, 0.9257, 0.3204], ["C", "2i", 0.1312, 0.5929, 0.0888], ["C", "2i", 0.2883, 0.7795, 0.9654], ["C", "2i", 0.3335, 0.6409, 0.3585], ["C", "2i", 0.4623, 0.337, 0.7105], ["C", "2i", 0.4772, 0.1724, 0.7624], ["O", "2i", 0.0804, 0.774, 0.7153], ["O", "2i", 0.2689, 0.2729, 0.4134], ["O", "2i", 0.281, 0.9389, 0.603], ["N", "2i", 0.106, 0.7512, 0.04], ["N", "2i", 0.1259, 0.7722, 0.3743], ["N", "2i", 0.1331, 0.4599, 0.1379], ["N", "2i", 0.3157, 0.9597, 0.2528], ["N", "2i", 0.4404, 0.8173, 0.9005], ["H", "2i", 0.1783, 0.245, 0.4776], ["H", "2i", 0.315, 0.434, 0.714], ["H", "2i", 0.333, 0.54, 0.397], ["H", "2i", 0.361, 0.151, 0.803], ["H", "2i", 0.4108, 0.2029, 0.4098]]}}, "notes_on_the_results": {"notes": ["DFT reaches this structure both by itself and after a learned potential has taken the relaxation's first steps. No distortion of lower symmetry was looked for, except any that an order of spins or orbitals brings, so the crystal may be unstable against one.", "The lowest orders that were compared lie within 1 meV per magnetic atom of each other, so in this method the crystal would order only below about 10 K, if at all, unless other pairs of spins couple more strongly.", "Its volume ends 7% smaller than in the measured structure from which it began. The calculation leaves out thermal and zero-point expansion.", "The strongest bonds, judged by their lengths, form separate Cu₂C₁₄O₆N₁₀H₁₀ groups, and the shortest contact between those is O–H at 1.75 Å. Between atoms other than H it is O–O at 2.72 Å.", "The magnetic order is undecided, since the lowest states are too close to rank with confidence.", "The gap depends on the order: in r²SCAN+rVV10 and on the same k-points, another state, with a net moment of 1.0 μB per formula unit, has a gap that is 0.12 eV narrower.", "The band gap is direct, at the zone-boundary point k = (0, 0.5, 0). The conduction bands are as low at the zone-boundary point k = (0.5, 0, 0), to within 0.01 eV. Here k is in the reciprocal axes of the conventional cell."]}, "run_times": {"relaxation_and_ground_state": ["The learned potential PET-MAD, first guess at the structure, which DFT may not use (42 atoms): 17 s on 4 vCPUs (Intel Xeon).", "r²SCAN+rVV10 single point, 32 runs: from 6 s (42 atoms, 24 k-points, spin-polarised, light settings) to 94 s (42 atoms, 90 k-points, spin-polarised, light settings) on 16 vCPUs, summing to 9.9 min.", "r²SCAN+rVV10 relaxation, 8 runs (42 atoms, spin-polarised): from 18 s (18 k-points, 2 steps) to 2.8 min (24 k-points, 16 steps) on 16 vCPUs, summing to 8.3 min.", "r²SCAN+rVV10 single point with band energies, 2 runs (42 atoms, 90 k-points, spin-polarised): 86 s (bands at 38 k-points) and 2.9 min (bands at 118 k-points) on 16 vCPUs (Intel Xeon).", "Together these used 6.0 vCPU-hours."]}}